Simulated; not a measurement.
{"formula": "NbFeB", "space_group": "Pmma", "property": "magnetic ground state among collinear orders", "method": {"name": "r²SCAN", "program": "dft", "known_error": "On metals of V to Ni other than oxides and halides in our tests, it told rightly whether a magnet has a net moment or is an antiferromagnet in 82 of 96, made strong magnets' net moments 14% too large on average, and gave moments to 13 of 22 that have no magnetic order. Its competing phases and elements may have used any of our builds. Put on one zero, their energies agreed within 0.13 meV per atom in nine of ten, but about one magnetic run in fifty ended in another state."}, "notes": ["The moments are spins alone, and a site's is that within a sphere whose radius is about 0.4 of its atom's shortest bond.", "A label such as Fe1 counts that element's sites, in the structure's order.", "r²SCAN puts the magnetic metals Cr, Fe and Co too low in energy beside many of their compounds, so one that has been made can seem unstable, most of all where that element is among its competing phases.", "Plain r²SCAN's moments in the antiferromagnetic metals that we tested were about right where the measured ones are large, but 1 to 2 μB too high where those are about 2 μB or less. Plain r²SCAN also gives moments, small or large, to many metals that have no magnetic order."], "caution": "Some of these results are doubtful; see the notes after them.", "values": {"magnetic_order": "antiferromagnetic", "kind_of_order_is_decided_in_this_method": false, "net_moment_μB_per_formula_unit": 0.0, "site_moments_μB": {"Fe1": [1.55, -1.55], "Fe2": [1.83, -1.83, 1.59, -1.59]}, "list_of_orders": [{"order": "spins opposed in all of the Fe2–Fe2 pairs at 2.53 Å, half of the Fe1–Fe2 pairs at 2.53 Å, all of the Fe2–Fe2 pairs at 2.82 Å and none of the Fe1–Fe1 pairs at 5.77 Å", "energy_meV_per_magnetic_atom": -115}, {"order": "the ground state's order (spins opposed in all of the Fe2–Fe2 pairs at 2.53 Å, half of the Fe1–Fe2 pairs at 2.53 Å, all of the Fe2–Fe2 pairs at 2.82 Å and all of the Fe1–Fe1 pairs at 5.77 Å)", "energy_meV_per_magnetic_atom": -115}, {"order": "spins opposed in none of the Fe2–Fe2 pairs at 2.53 Å, all of the Fe1–Fe2 pairs at 2.53 Å, all of the Fe2–Fe2 pairs at 2.82 Å and all of the Fe1–Fe1 pairs at 5.77 Å", "energy_meV_per_magnetic_atom": -115}, {"order": "parallel spins (0.7 to 1.0 μB on Fe)", "energy_meV_per_magnetic_atom": 0}]}, "structure": {"cell": {"a": 10.436, "b": 3.182, "c": 6.045}, "sites": [["Nb", "2e", 0.25, 0, 0.1423], ["Nb", "4i", 0.0458, 0, 0.76], ["Fe", "2f", 0.25, 0.5, 0.7914], ["Fe", "4j", 0.1271, 0.5, 0.426], ["B", "2e", 0.25, 0, 0.5492], ["B", "4j", 0.0853, 0.5, 0.0483]], "relaxed_in": "r²SCAN", "starting_structure": "a calculated one from the Alexandria database"}, "ground_state": {"method": "r²SCAN", "program": "dft", "energy_above_hull_meV_per_atom": 80}, "notes_on_the_results": {"notes": ["By their coarse meshes of k-points, the list's energies can be several meV off.", "Another structure of this formula, one built by analogy in space group Cmcm, lies 27 meV per atom below the crystal.", "Another structure of this formula, one from the Materials Project in space group P-62m, lies 18 meV per atom below the crystal.", "The magnetic order is undecided, since the lowest states are too close to rank with confidence. One of them has a net moment of 0.4 μB per formula unit, and the values are for another. Spins are opposed in half of the Fe1–Fe2 pairs at 2.55 Å and in all of the Fe2–Fe2 pairs at 2.57 Å.", "This is the lowest state found from 34 collinear starts. The list's distances and energies, per Fe, are from rougher runs with fewer k-points, on the structure relaxed from parallel spins. With the two compared states relaxed and with the full k-points, this state lies 126 meV per Fe below parallel spins. The order that is lowest in the list ends 0.5 meV per Fe above this one. The list leaves out further states, from −112 up.", "By our own fit to the orders' energies, the couplings compete. So a non-collinear order, which this search leaves out, may be lower.", "In its magnetic order, a distortion shifts atoms by up to 0.02 Å, which is averaged out in the structure that is given."]}}